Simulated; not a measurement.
{"formula": "AgBiCr2O8", "space_group": "I-4", "property": "point defect", "of": {"defect": "Bi on Ag's site"}, "method": {"name": "HSE06 supercell at one k-point, with the atoms held where r²SCAN left them after a search in PBEsol, and corrected for its size", "program": "VASP 6.6.1, with our DFT code for the band gap and the permittivities, and pydefect 0.10.1 for the correction"}, "notes": ["Charges from +4 to 0 were calculated, in a supercell of 60 atoms whose images lie 9.9 Å apart. There, at one mean-value k-point, away from Γ, VASP relaxed 17 defect structures with PBEsol, and then, with r²SCAN, the best at each charge that the defect held. A relaxation stops, often at its first step in the second functional, once it is predicted to gain under 4 meV more in the first or 8 meV in the second, and that gain is counted. One that runs out of steps may have up to 50 meV left. The size correction (after Kumagai and Oba) uses a static permittivity taken as 139 to over 200 by axis. In our DFT code's perturbation theory with r²SCAN a polar vibration is imaginary, at 24i cm⁻¹, so the crystal has no static permittivity of its own, and that vibration is taken as real and very soft.", "Only the nearest neighbours are listed, so longer bonds may be left out.", "In such a compound of Bi and Cr, HSE06's gap may be too wide as well as too narrow, and the levels' depths err with it.", "The remaining notes are on the crystal's structure and ground state.", "The gap in r²SCAN is typically 20 to 30% too narrow, by our tests.", "With spin–orbit coupling a gap in r²SCAN is usually too narrow, so it needn't be nearer the real one than the gap without."], "caution": "Some of these results are doubtful; see the notes after them.", "values": {"host_band_gap_eV": 2.54, "stable_charges": null, "transition_levels": [{"charges": "+2/+1", "above_valence_band_eV": null, "below_conduction_band_eV": null}, {"charges": "+1/0", "above_valence_band_eV": null, "below_conduction_band_eV": null}]}, "structure": {"cell": {"a": 5.069, "c": 11.626}, "sites": [["Ag", "2a", 0, 0, 0], ["Bi", "2c", 0, 0.5, 0.25], ["Cr", "2b", 0, 0, 0.5], ["Cr", "2d", 0, 0.5, 0.75], ["O", "8g", 0.1232, 0.2398, 0.4201], ["O", "8g", 0.1295, 0.7435, 0.8259]], "relaxed_in": "r²SCAN", "starting_structure": "a measured one from the Crystallography Open Database"}, "ground_state": {"method": "r²SCAN", "program": "our DFT code", "energy_above_hull_meV_per_atom": 0, "magnetic_order": "none"}, "notes_on_the_results": {"notes": ["By its imaginary polar vibration the perfect crystal would distort at 0 K, and these numbers are for the undistorted form.", "VASP then ran HSE06 on three of the defect's structures and on the perfect cell, with the atoms held. Those are the states that were stable in r²SCAN or might become so, and the hybrid hasn't tested any other charge. The valence-band top is the perfect cell's highest level, moved by r²SCAN's step from its k-point to the true top, and the gap of 2.5 eV is HSE06's by our DFT code. These values leave out spin–orbit coupling, which narrows the ground state's gap by 0.21 eV.", "The study in r²SCAN has these doubts. An electron traps itself beside it by 0.34 eV, and in the perfect crystal by 0.32 eV, so the defect hardly binds it, and the energy and levels at a charge of +1 aren't counted. The hybrid ran only on its structures, so a level beside a charge of +1 isn't settled here either.", "As the Fermi level rises through the gap, the defect's charge seems to go from +2 to +1, then 0. (+2/+1) isn't settled, and came out 1.70 eV above the valence-band top and 0.84 eV below the conduction-band bottom. (+1/0) isn't settled: at a charge of 0, a further electron may well be held like the one before it, but this method can't show by how much. It isn't known whether the defect can turn negative.", "Counting from the valence-band top, the study from r²SCAN's energies, in the same gap, has (+2/+1) at 2.20 eV; (+1/0) not settled. That study's energy at a charge of +1 isn't plain r²SCAN's, whose self-interaction tends to spread a carrier. The trapped electron's energy is taken from its orbital, as calculated in the same structure without that carrier. Not all of that study's levels are settled.", "At a charge of +2, it has 8 O at 2.41 to 2.47 Å, where Ag had 8 O at 2.50 Å. At a charge of +1, with one unpaired electron and 80% of the atoms' spin on one Cr, it has 8 O at 2.39 to 2.50 Å, where Ag had 8 O at 2.50 Å.", "At a charge of +1, HSE06 leaves a force of 1.1 eV/Å, net of any in the perfect cell, on an atom, so that state might gain up to some tenths of an eV by relaxing. With self-interaction taken out, the study in r²SCAN traps an electron 0.34 eV from the conduction-band bottom, at a charge of +1. Methods can differ by half an eV or more on such a carrier, even on one structure."], "on_the_method": {"known_error": "This sort of defect wasn't checked systematically, but donors' levels deeper than 0.1 eV were 0.3 eV from measured ones on average, and anion vacancies' 0.5 eV."}}, "run_times": {"this_property": ["Our DFT code, r²SCAN single point (12 atoms, 75 k-points): 8 s on 4 vCPUs (Intel Xeon).", "Our DFT code, HSE06 single point with band energies (12 atoms, 75 k-points, bands at 5 k-points): 2.1 min on 16 vCPUs (Intel Xeon).", "Our DFT code, r²SCAN single point with band energies (12 atoms, 128 k-points, bands at 4 k-points): 11 s on 4 vCPUs (Intel Xeon).", "Our DFT code, r²SCAN DFPT Γ-point phonons, permittivity and Born charges with their ground state (12 atoms, 128 k-points, further k-points of its own for the field's response): 30 s on 16 vCPUs (AMD EPYC).", "Our DFT code, r²SCAN DFPT Γ-point phonons with their ground state (12 atoms, 432 k-points): 62 s on 16 vCPUs (AMD EPYC).", "pydefect, finite-size charge corrections, 23 runs: 2 to 5 s each on 4 vCPUs, summing to 65 s.", "Its runs, timed or not, include those on the perfect crystal, and the semilocal search for the defect's structures."]}}